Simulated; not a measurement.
{"formula": "HgCd2S3", "space_group": "Cmc2_1", "property": "Seebeck coefficient against doping and temperature", "of": {"carriers": "holes"}, "method": {"name": "Boltzmann equation at a constant relaxation time, on r²SCAN's bands with spin–orbit coupling and without rVV10", "program": "The DFT code and BoltzTraP2 26.3.1", "known_error": "In our only tests with gaps over 1 eV in r²SCAN, on three oxides and TiCoSb, whose gaps reach 2.2 eV, it fell short of all 14 measured coefficients, typically by a third."}, "notes": ["BoltzTraP2 interpolated the bands from 125 k-points that symmetry leaves distinct, and misses further points near the edges by about 1 meV.", "Each mass is that of one parabolic band with as many holes and the same conductivity or Seebeck coefficient.", "The values without an axis are for grains of all orientations side by side.", "While one sign of carrier conducts, the coefficient depends on how the relaxation time changes with energy, and not on its length. The second set of values has scattering in proportion to the density of states, which in doped crystals missed measurements by more, nearly always falling short, and sometimes had the wrong sign.", "Doping only moves the Fermi level in the static crystal's bands, which is crude at 10²¹ per cm³. Phonon drag and polarons are left out, and whether the crystal can be so doped or so heated isn't calculated.", "The remaining notes are on the crystal's structure and ground state.", "Without spin–orbit coupling, a narrow gap in r²SCAN+rVV10 of a compound of Sb, Te, Hg or Tl can be too wide as well as too narrow."], "caution": "Some of these results are doubtful; see the notes after them.", "structure": {"cell": {"a": 12.447, "b": 7.189, "c": 6.767}, "sites": [["Hg", "4a", 0, 0.1678, 0], ["Cd", "8b", 0.1669, 0.3331, 0.4997], ["S", "4a", 0, 0.1683, 0.6216], ["S", "8b", 0.1679, 0.3351, 0.125]], "relaxed_in": "r²SCAN+rVV10", "starting_structure": "a calculated one from the Alexandria database"}, "values": {"net_doping_per_cm3": [1e+18, 1e+19, 1e+20, 1e+21], "seebeck_coefficient_microvolt_per_K": {"300 K": [567, 370, 188, 63], "600 K": [671, 473, 280, 114], "900 K": [680, 528, 332, 151]}, "seebeck_coefficient_with_scattering_by_density_of_states_microvolt_per_K": {"300 K": [500, 304, 131, 38], "600 K": [604, 408, 219, 75], "900 K": [-236, 444, 273, 105]}, "seebeck_coefficient_by_axis_microvolt_per_K": {"a": {"300 K": [562, 365, 182, 61], "600 K": [665, 467, 274, 111], "900 K": [676, 522, 327, 146]}, "b": {"300 K": [561, 365, 182, 61], "600 K": [665, 468, 275, 112], "900 K": [678, 524, 329, 149]}, "c": {"300 K": [582, 386, 202, 66], "600 K": [684, 486, 291, 119], "900 K": [685, 538, 342, 157]}}, "conductivity_over_relaxation_time_1e18_per_ohm_m_s": {"300 K": [0.025, 0.25, 2.4, 23], "600 K": [0.024, 0.24, 2.4, 23], "900 K": [0.024, 0.23, 2.3, 22]}, "conductivity_over_relaxation_time_by_axis_1e18_per_ohm_m_s": {"a": {"300 K": [0.027, 0.27, 2.6, 23], "600 K": [0.025, 0.25, 2.5, 23], "900 K": [0.024, 0.23, 2.3, 22]}, "b": {"300 K": [0.027, 0.27, 2.6, 24], "600 K": [0.025, 0.25, 2.5, 23], "900 K": [0.025, 0.24, 2.4, 22]}, "c": {"300 K": [0.02, 0.2, 2.1, 23], "600 K": [0.022, 0.22, 2.2, 23], "900 K": [0.023, 0.22, 2.2, 22]}}, "undoped_seebeck_coefficient_microvolt_per_K": {"600 K": -667, "900 K": -430}, "undoped_seebeck_coefficient_with_scattering_by_density_of_states_microvolt_per_K": {"600 K": -835, "900 K": -545}, "undoped_seebeck_coefficient_by_axis_microvolt_per_K": {"a": {"600 K": -652, "900 K": -423}, "b": {"600 K": -651, "900 K": -421}, "c": {"600 K": -696, "900 K": -445}}, "undoped_conductivity_over_relaxation_time_1e18_per_ohm_m_s": {"600 K": 0.00025, "900 K": 0.013}, "undoped_conductivity_over_relaxation_time_by_axis_1e18_per_ohm_m_s": {"a": {"600 K": 0.00024, "900 K": 0.012}, "b": {"600 K": 0.00025, "900 K": 0.012}, "c": {"600 K": 0.00026, "900 K": 0.013}}, "undoped_carriers_of_each_sign_per_cm3": {"600 K": 1200000000000000.0, "900 K": 6.3e+16}, "fermi_level_below_the_valence_band_top_eV": {"300 K": [-0.1, -0.04, 0.03, 0.19], "600 K": [-0.26, -0.14, -0.02, 0.17], "900 K": [-0.45, -0.27, -0.09, 0.15]}, "conductivity_mass_in_electron_masses": {"300 K": [1.1, 1.1, 1.2, 1.2], "600 K": [1.2, 1.2, 1.2, 1.2], "900 K": [1.2, 1.2, 1.2, 1.3]}, "seebeck_mass_in_electron_masses": {"300 K": [1.8, 1.8, 1.9, 2.1], "600 K": [2.0, 2.0, 2.0, 2.1], "900 K": [2.0, 2.0, 2.0, 2.1]}, "highest_power_factor_over_relaxation_time_1e10_W_per_m_K2_s": {"300 K": 10, "600 K": 30, "900 K": 51}, "doping_at_that_power_factor_per_cm3": {"300 K": 4e+20, "600 K": 8e+20, "900 K": 1e+21}, "seebeck_coefficient_at_that_power_factor_microvolt_per_K": {"300 K": 104, "600 K": 128, "900 K": 151}, "gap_of_these_bands_eV": 1.03}, "ground_state": {"method": "r²SCAN+rVV10", "program": "dft", "energy_above_hull_meV_per_atom": 17, "magnetic_order": "none"}, "notes_on_the_results": {"notes": ["The undoped crystal's own electrons and holes change the coefficient by 10 μV/K or more up to 10¹⁸ per cm³ at 900 K, and the second set's often at heavier doping and lower temperature too. Those values hang on the gap, and on giving electrons and holes the same relaxation time. r²SCAN usually makes a gap too narrow. HSE06 gives these bands a gap of 1.60 eV.", "The bands have a gap of 1.03 eV, against a gap of 1.04 eV without spin–orbit coupling.", "Within 0.3 eV of their top, the valence bands have maxima at Γ (one valley, shared by 2 bands).", "The undoped values hang on the gap, and the coefficient above all on the assumption that electrons and holes have the same relaxation time. At 600 and 900 K they hold only for a perfect crystal, since a real one's defects can outnumber so few carriers. At 600 K the coefficient can be tens of μV/K off, since the sums count no state over 18 kT from the Fermi level. At 300 K the gap is too wide for the sums to give them.", "The highest power factor is sought among the dopings of 10¹⁷ to 10²¹ per cm³ that give the coefficient the carriers' own sign, and leave the Fermi level within 0.5 eV of the gap. At 900 K it is still rising at one of those limits."]}, "run_times": {"this_property": ["r²SCAN single point, 2 runs (12 atoms): 9 s (36 k-points) and 24 s (128 k-points) on 4 vCPUs (AMD EPYC).", "r²SCAN single point with band energies, 2 runs (12 atoms, 36 k-points): 11 s (bands at 4 k-points) and 29 s (bands at 55 k-points) on 4 vCPUs (AMD EPYC).", "r²SCAN+SOC single point with band energies, 4 runs (12 atoms, 36 k-points): from 17 s (bands at 25 k-points) to 33 s (bands at 32 k-points) on 16 vCPUs (AMD EPYC), summing to 1.8 min.", "BoltzTraP2, band interpolation and Boltzmann transport (12 atoms, 14 bands, 125 irreducible k-points): 6 s on 4 vCPUs (AMD EPYC).", "BoltzTraP2, band interpolation and search for valleys (12 atoms, 14 bands, 125 irreducible k-points): 5 s on 4 vCPUs (AMD EPYC).", "Together these used 34 vCPU-minutes."]}}